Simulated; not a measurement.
{"formula": "C20H20N6NiO10", "space_group": "P-1", "property": "band gap and magnetic moments under pressure", "method": {"name": "r²SCAN+rVV10, from cells of slightly less and more volume with the shape and atoms relaxed, at 0 K", "program": "dft", "known_error": "In our tests of r²SCAN on nine mostly stiff crystals without moments, the gap's dE/d ln V was on average 1.0 eV from the measured one and its dE/dP 7 meV per GPa, though a soft crystal's error per GPa can be many times that, and those tests say nothing of a magnet's slopes."}, "notes": ["Its molecules, chains or layers are only weakly bound to one another, so the modulus, and any slope per GPa, is rough.", "The remaining notes are on the crystal's structure and ground state.", "Without a U, the gap in r²SCAN+rVV10 of a compound with moments on an open d shell can be several times too narrow.", "r²SCAN+rVV10 can choose the wrong magnetic order, or give one to a crystal that really has none."], "caution": "The crystal's structure or ground state is in some doubt; see the notes after the results.", "structure": {"cell": {"a": 5.568, "b": 7.726, "c": 12.464, "alpha": 77.7, "beta": 89.61, "gamma": 89.21}, "sites": [["Ni", "1a", 0, 0, 0], ["C", "2i", 0.0596, 0.6216, 0.1247], ["C", "2i", 0.1708, 0.995, 0.2283], ["C", "2i", 0.2162, 0.8934, 0.4299], ["C", "2i", 0.2846, 0.5074, 0.8896], ["C", "2i", 0.2982, 0.3339, 0.943], ["C", "2i", 0.3093, 0.8941, 0.3256], ["C", "2i", 0.3354, 0.8088, 0.5238], ["C", "2i", 0.3545, 0.2846, 0.5919], ["C", "2i", 0.4488, 0.2767, 0.4893], ["C", "2i", 0.4777, 0.1985, 0.6848], ["O", "2i", 0.0095, 0.9167, 0.7519], ["O", "2i", 0.1323, 0.4454, 0.4031], ["O", "2i", 0.2416, 0.9827, 0.1332], ["O", "2i", 0.2895, 0.9114, 0.918], ["O", "2i", 0.3848, 0.335, 0.3021], ["N", "2i", 0.0573, 0.5327, 0.8475], ["N", "2i", 0.0817, 0.2546, 0.9337], ["N", "2i", 0.3129, 0.3587, 0.3914], ["H", "2i", 0.0106, 0.3508, 0.196], ["H", "2i", 0.0472, 0.9619, 0.4341], ["H", "2i", 0.2424, 0.6389, 0.1476], ["H", "2i", 0.1878, 0.3557, 0.5977], ["H", "2i", 0.2067, 0.9072, 0.8481], ["H", "2i", 0.2664, 0.8104, 0.6051], ["H", "2i", 0.4122, 0.6127, 0.8784], ["H", "2i", 0.4471, 0.2618, 0.9868], ["H", "2i", 0.4379, 0.9774, 0.8992], ["H", "2i", 0.407, 0.2043, 0.7652]], "relaxed_in": "r²SCAN+rVV10", "starting_structure": "a measured one from the Crystallography Open Database"}, "values": {"gap_slope_with_pressure_meV_per_GPa": -97.8, "gap_slope_with_log_volume_eV": 1.76, "least_direct_gap_slope_with_log_volume_eV": 1.56, "log_moment_slope_with_log_volume": null, "hydrostatic_bulk_modulus_GPa": 18.0}, "ground_state": {"method": "r²SCAN+rVV10", "program": "dft", "energy_above_hull_meV_per_atom": 292, "band_gap_eV": 1.31, "magnetic_order": "ferromagnetic", "kind_of_order_is_decided_in_this_method": false}, "notes_on_the_results": {"notes": ["With 2% less and more volume (steps of 0.02 in ln V), and the shape and atoms relaxed, in the same magnetic order, the pressure changes by +0.39 and −0.33 GPa, which is a bulk modulus of 18.0 GPa. Each 1% of volume changes a by 0.18%, b by 0.63% and c by 0.45%, and the angles too.", "The r²SCAN+rVV10 gap changes by −36 meV when squeezed and by +35 meV when stretched, so dE/d ln V is 1.76 eV and dE/dP is −97.8 meV per GPa.", "The least direct gap changes by −32 meV when squeezed and by +31 meV when stretched, so its dE/d ln V is 1.56 eV and its dE/dP is −86.6 meV per GPa.", "The moments are too weak for a slope, at 0.038 μB per atom. From the squeezed cell to the stretched one, the integral of the spin density's size is 0.038, 0.038 and 0.038 μB per atom.", "The remaining notes are on the crystal's structure and ground state.", "Its volume ends 6% smaller than in the measured structure from which it began. The calculation leaves out thermal and zero-point expansion.", "The magnetic order is undecided, since the lowest states are too close to rank with confidence."]}, "run_times": {"this_property": ["r²SCAN+rVV10 relaxation in a fixed cell, 11 runs (57 atoms, 96 k-points, spin-polarised): from 35 s (1 step) to 8.4 min (9 steps) on 16 vCPUs, summing to 47 min.", "r²SCAN+rVV10 single point with band energies, 3 runs (57 atoms, 96 k-points, bands at 47 k-points, spin-polarised): 65 s to 1.7 min each on 16 vCPUs (Intel Xeon), summing to 3.9 min.", "Together these used 14 vCPU-hours."]}}